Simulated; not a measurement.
{"formula": "Sb", "space_group": "R-3m", "property": "optical response and colour of a metal", "method": {"name": "r²SCAN+rVV10", "program": "dft", "known_error": "In our tests on 21 metals, its reflectance near 633 nm missed the measured one by 4 percentage points in the median, but by 19 to 28 in copper, TiN and AuAl₂, and in an earlier test by 38 in VN."}, "notes": ["The spectrum is that of independent particles, without local fields or spin–orbit coupling. The free electrons' damping isn't calculated, but taken as 0.1 eV. The transitions between bands are smeared by 0.1 eV, and their lifetimes, which would smooth peaks and dips, are left out.", "A reflectance is a flat surface's at normal incidence, and the colour is that of its mirror reflection in daylight. They and ε are means over polarisations. The film is free-standing and has that mean ε, and the sunlight is AM1.5G. The sphere is far smaller than the wavelength, and a value for a range is a mean over photon energy.", "Local fields would change ε most for light polarised perpendicular to its layers.", "The lowest plasmon is taken as the first energy at which ε₁ rises through zero with an ε₂ under 2, or under 5 if that zero is sharp. The strongest peak of energy loss can lie far higher. Over 8 eV ε₁ often grazes zero, so the plasmon can be many eV wide, and another zero could have counted. Its energy hasn't been tested against measurement."], "structure": {"cell": {"a": 4.328, "c": 11.342}, "sites": [["Sb", "6c", 0, 0, 0.2333]], "relaxed_in": "r²SCAN+rVV10", "starting_structure": "a measured one from the Crystallography Open Database"}, "values": {"unscreened_plasma_energy_of_free_electrons_eV": 2.17, "least_unscreened_plasma_energy_over_polarisations_eV": 1.75, "polarisation_of_plasmon_and_onset": "across c", "lowest_plasmon_eV": 16.04, "interband_onset_eV": null, "reflectance_percent": {"450 nm": 78, "550 nm": 75, "633 nm": 70, "650 nm": 70}, "permittivity_at_633_nm": {"ε1": -8.1, "ε2": 47}, "interband_ε2": {"0.5 eV": 83, "0.75 eV": 74, "1 eV": 68, "1.25 eV": 62, "1.5 eV": 55, "2 eV": 47, "3 eV": 12, "5 eV": 4.8}, "plasmonic_quality_−ε1/ε2_at_633_nm": 0.17, "colour_CIELAB": {"L*": 89, "a*": -2, "b*": -3, "C*": 4}, "sunlight_absorbed_by_an_opaque_piece_percent": 28, "daylight_through_a_10_nm_film_percent": 8, "width_of_hyperbolic_range_eV": 0.0, "absorption_of_a_small_sphere_in_water_um2_per_um3": {"400 to 700 nm": 6.7, "700 to 1350 nm": 2.2}, "mean_interband_ε2_from_800_to_2500_nm": 68}, "ground_state": {"method": "r²SCAN+rVV10", "program": "dft", "energy_above_hull_meV_per_atom": 0, "magnetic_order": "none"}, "notes_on_the_results": {"notes": ["The free electrons' plasma energy is 2.17 eV (2.3 across c and 1.7 along c). The plasmon is given for light polarised across c, where the crystal conducts best. That polarisation's ε₁ first rises through zero at 0.15 eV, but with an ε₂ of 206 that is too damped to count as a plasmon. The lowest zero that is sharp, or has little loss, is the plasmon at 16.04 eV.", "Up to 8 eV, the mean ε₂ of the transitions between bands has local peaks of 7.2 at 5.5 eV and 3.9 at 7.2 eV. For light polarised across c, the ε₂ of the transitions between bands is already over 1 at 0.3 eV, the lowest energy that is looked at, so no onset is given. A clear window, in which it stays under 1 just above the plasmon, is looked for only where the plasmon lies under 5 eV.", "At 633 nm, by axis, ε is −18 + 42i across c and 11 + 56i along c. Depending on the polarisation, it reflects 72% across c and 67% along c, a contrast of 6 points by the unrounded values.", "Between 0.5 and 5 eV, a small sphere of it in water absorbs with its most prominent peak at 4.61 eV, where its cross-section for each volume is 127 μm² per μm³ and ε is −3.7 + 3.4i for the polarisation that absorbs most. The sphere's plasmon needs ε₁ near −3.5 and a small ε₂.", "From 1.20 eV to 2.09 eV, ε₁ is negative for one polarisation and positive for another. But to count as hyperbolic it has to be larger in size than ε₂ in both, and no such range is 0.05 eV wide. Within that stretch it comes nearest at 1.75 eV, where ε is −17 + 48i across c and 18 + 51i along c."]}, "run_times": {"this_property": ["r²SCAN+rVV10 single point with independent-particle optics (2 atoms, 1,024 k-points, 18 empty bands): 3.8 min on 4 vCPUs (AMD EPYC)."]}}